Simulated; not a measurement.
{"formula": "PbZrO4", "space_group": "I4_1/a", "property": "surface energy and band edges", "of": {"face": "(0 0 1)", "termination": "2 O, with PbZr at 1.01 Å beneath it as cut"}, "method": {"name": "r²SCAN on a slab, with HSE06 for the band edges that are marked so", "program": "dft", "known_error": "In our tests on ten faces, ionisation energies were on average 0.4 eV off in HSE06 and 0.8 in r²SCAN, and up to 1.1 and 1.7 too low (MgO), and seven faces' affinities 0.3 and 0.4 eV off on average, and up to 0.9 and 1.2; the surface energy is untested."}, "notes": ["The band edges are the crystal's own, and leave out the face's states in the gap.", "The cut breaks 14.7 Pb–O (2.66 Å) and 14.7 Zr–O (2.34 Å) bonds per nm², for the two new faces together.", "The slab is bare and stoichiometric. A learned potential (PET-OMat) chose its cut and starting positions, from which r²SCAN relaxed it, with its middle held. A reconstruction may have been missed.", "The remaining notes are on the crystal's structure and ground state.", "The gap in r²SCAN is typically 20 to 30% too narrow, by our tests."], "structure": {"origin_choice": 2, "cell": {"a": 5.209, "c": 10.763}, "sites": [["Pb", "4a", 0, 0.25, 0.125], ["Zr", "4b", 0, 0.25, 0.625], ["O", "16f", 0.2166, 0.0267, 0.7816]], "relaxed_in": "r²SCAN", "starting_structure": "a calculated one from the Open Quantum Materials Database", "slab": {"atoms": 36, "thickness_A": 16.1, "surface_cell": {"a": 5.21, "b": 5.21, "gamma": 90.0}}}, "values": {"surface_energy_J_per_m2": 1.0, "ionisation_energy_eV": 7.4, "electron_affinity_eV": 5.35, "ionisation_energy_hse06_eV": 8.04, "electron_affinity_hse06_eV": 5.07, "gap_at_face_eV": 1.85, "empty_surface_states_below_conduction_bottom_eV": 0.19, "tensile_surface_stress_averaged_over_directions_N_per_m": 2.7, "outer_atoms_move_out_from_slab_middle_A": {"O": -0.02}}, "ground_state": {"method": "r²SCAN", "program": "dft", "energy_above_hull_meV_per_atom": 47, "magnetic_order": "none"}, "notes_on_the_results": {"notes": ["The values leave out spin–orbit coupling, which takes the crystal's gap from 2.05 to 2.07 eV, and can move both band edges."]}, "run_times": {"this_property": ["The learned potential PET-OMat, first guess at the structure, which DFT may not use (12 atoms): 9 s on 4 vCPUs (AMD EPYC).", "The learned potential PET-OMat, screening and relaxations of candidate slabs, 3 runs (at most 128 atoms): from 1.9 min (1 face) to 15 min (13 faces) on 16 vCPUs (AMD EPYC), summing to 21 min.", "r²SCAN relaxation in a fixed cell (24 atoms, 16 k-points, cell with vacuum, 5 steps): 32 s on 4 vCPUs (AMD EPYC).", "r²SCAN single point, 3 runs: from 9 s (12 atoms, 96 k-points) to 22 s (24 atoms, 16 k-points, cell with vacuum) on 4 vCPUs, summing to 41 s.", "r²SCAN relaxation in a fixed cell, 5 runs (cell with vacuum): from 20 s (36 atoms, 12 k-points, 5 steps) to 40 s (60 atoms, 12 k-points, 9 steps) on 16 vCPUs (AMD EPYC), summing to 2.2 min.", "r²SCAN single point, 4 runs: from 12 s (12 atoms, 96 k-points) to 36 s (36 atoms, 16 k-points, cell with vacuum) on 4 vCPUs (AMD EPYC), summing to 84 s.", "r²SCAN single point, 4 runs (cell with vacuum): from 9 s (36 atoms, 16 k-points) to 27 s (60 atoms, 16 k-points) on 16 vCPUs (AMD EPYC), summing to 79 s.", "r²SCAN single point with band energies, 3 runs (cell with vacuum): from 28 s (36 atoms, 16 k-points, bands at 38 k-points) to 50 s (60 atoms, 16 k-points, bands at 29 k-points) on 16 vCPUs (AMD EPYC), summing to 2.1 min.", "r²SCAN single point with band energies, 2 runs (12 atoms, bands at 1 k-point): 6 s (4×4×4 k-mesh) and 7 s (75 k-points) on 4 vCPUs (AMD EPYC).", "HSE06 single point (12 atoms, 75 k-points): 8 s on 16 vCPUs (AMD EPYC).", "HSE06 single point, 2 runs (cell with vacuum): 22 s (24 atoms, 9 k-points) and 45 s (48 atoms, 4 k-points) on 16 vCPUs (AMD EPYC).", "Together these used 7.6 vCPU-hours.", "These runs were for 3 cuts of its faces together."]}}